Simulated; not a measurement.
{"formula": "Na2NpPuN4", "space_group": "P2/m", "property": "magnetic ground state among collinear orders", "method": {"name": "r²SCAN", "program": "dft", "known_error": "On compounds of Ce, Yb and the actinides in our tests, it told rightly whether a magnet has a net moment or is an antiferromagnet in 29 of 41, and gave moments to 30 of 43 that have no magnetic order."}, "notes": ["The moments are spins alone, and a site's is that within a sphere whose radius is about 0.4 of its atom's shortest bond.", "A label such as N1 counts that element's sites, in the structure's order.", "The values with spin–orbit coupling rest on a further run, with no atom moved and the spins started along c. All the others leave it out. A small change in an actinide's spin doesn't show that the coupling matters little.", "A partly filled 5f shell has several states in r²SCAN, and a calculation can end in one that is up to 0.1 eV per atom above the lowest, with another gap and another ranking of the magnetic orders.", "The moments on neptunium and plutonium are the spins alone, without the orbital moment, which opposes the spin and is usually as large or larger. The real moments on neptunium and plutonium, and their order, may be quite different, or they may vanish.", "r²SCAN puts the filled 5f levels of neptunium and plutonium too high and the empty ones too low, so the real gap may be much wider than r²SCAN's.", "The ground state's two gaps alone don't show whether spin–orbit coupling has inverted the bands.", "With spin–orbit coupling a gap in r²SCAN is usually too narrow, unless the bands are inverted, so it needn't be nearer the real one than the gap without."], "caution": "Some of these results are doubtful; see the notes after them.", "structure": {"cell": {"a": 5.941, "b": 3.504, "c": 6.008, "beta": 109.49}, "sites": [["Na", "1a", 0, 0, 0], ["Na", "1f", 0, 0.5, 0.5], ["Np", "1e", 0.5, 0.5, 0], ["Pu", "1g", 0.5, 0, 0.5], ["N", "2m", 0.3131, 0, 0.7834], ["N", "2n", 0.3184, 0.5, 0.251]], "relaxed_in": "r²SCAN", "starting_structure": "a calculated one from the Alexandria database"}, "values": {"magnetic_order": "ferromagnetic", "kind_of_order_is_decided_in_this_method": false, "net_moment_μB_per_formula_unit": 5.0, "magnetisation_T": 0.49, "site_moments_μB": {"Np": 1.33, "Pu": 3.55, "N1": -0.15, "N2": -0.16}, "with_spin_orbit": {"sizes_of_spin_moments_μB": {"Np": 1.22, "Pu": 3.36, "N": 0.14}, "net_spin_moment_μB_per_formula_unit": 4.76}, "without_it_on_the_same_k_points": {"sizes_of_spin_moments_μB": {"Np": 1.33, "Pu": 3.55, "N": 0.15}, "net_spin_moment_μB_per_formula_unit": 5.0}, "list_of_orders": [{"order": "spins opposed in none of the Np–Pu pairs at 3.48 Å and half of the Np–Np pairs at 5.94 Å", "energy_meV_per_magnetic_atom": -0.2}, {"order": "spins opposed in none of the Np–Pu pairs at 3.48 Å and all of the Np–Np pairs at 5.94 Å", "energy_meV_per_magnetic_atom": -0.1}, {"order": "parallel spins", "energy_meV_per_magnetic_atom": 0}, {"order": "spins opposed in all of the Np–Pu pairs at 3.48 Å and all of the Np–Np pairs at 5.94 Å (0.9 μB on Np)", "energy_meV_per_magnetic_atom": 57}]}, "ground_state": {"method": "r²SCAN", "program": "dft", "energy_above_hull_meV_per_atom": 0}, "notes_on_the_results": {"notes": ["By their coarse meshes of k-points, the list's energies can be several meV off.", "The magnetic order is undecided, since the lowest states are too close to rank with confidence. One of them has opposed spins and no net moment, and the values are for another.", "This is the lowest state found from 12 collinear starts. The list's distances and energies, per Np or Pu atom, are from rougher runs with fewer k-points, on the structure relaxed from parallel spins. With the full k-points, and relaxed only where that promised a gain, the best other state lies 0.1 meV per Np or Pu atom higher. In the rougher runs, an opposed order at −0.1 meV per Np or Pu atom has a gap in r²SCAN that is 0.06 eV wider than parallel spins'. The list leaves out further states, from +19.3 up."]}}